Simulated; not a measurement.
{"formula": "CuMgPtO4", "space_group": "Imma", "property": "Raman spectrum", "method": {"name": "harmonic modes at Γ, from force constants by displacements in r²SCAN", "program": "The DFT code, with our own scripts for the modes and their symmetries", "known_error": "In our tests on 8 metals, half of 23 measured Raman lines were met within 2.1%, but three were 13 to 15% off."}, "notes": ["Only a few kinds of bond are examined in naming a mode's motion, so it may also stretch others.", "The lines' areas aren't calculated.", "The magnetic order has less symmetry than the atoms, and the modes are averaged over its domains, so any splitting that it causes is left out.", "Scattering by magnons is left out.", "The k-points can move a metal's low modes far: in our tests a denser mesh raised one by half in one metal, and made a large imaginary one real in another.", "Wavevectors q are in the reciprocal axes of the conventional cell.", "The values leave out spin–orbit coupling.", "The remaining notes are on the crystal's structure and ground state.", "r²SCAN binds monovalent Cu in oxides too weakly against divalent Cu and the metal, by about 0.1 eV for each Cu atom in our test against measurement. So it makes Cu₂O unstable against CuO and Cu, though the real one is stable.", "The ground state's band edges weren't searched for again with spin–orbit coupling, so its gap with that may be too wide. The ground state's two gaps alone don't show whether spin–orbit coupling has inverted the bands.", "Without a U, r²SCAN can turn an insulating oxide or halide with moments into a metal.", "r²SCAN can give a metal moments that are too large, or that the real one lacks, and can choose the wrong order."], "caution": "Some of these results are doubtful; see the notes after them.", "structure": {"cell": {"a": 5.967, "b": 5.962, "c": 8.702}, "sites": [["Cu", "4e", 0, 0.25, 0.6475], ["Mg", "4c", 0.25, 0.25, 0.25], ["Pt", "4a", 0, 0, 0], ["O", "8h", 0, 0.0127, 0.2312], ["O", "8i", 0.2305, 0.25, 0.0107]], "relaxed_in": "r²SCAN", "starting_structure": "a calculated one, made by putting other elements into a structure from the Materials Project or the Crystallography Open Database and relaxing it with the learned potential PET-OMat"}, "values": {"lines_allowed_by_symmetry": 15, "strongest_line_cm-1": null, "strongest_line_percent_of_area": null, "strongest_line_efficiency_1e-9_per_cm_per_sr": null, "total_efficiency_1e-9_per_cm_per_sr": null, "lines": [{"frequency_cm-1": 83, "symmetry": "B2g", "kinetic_energy_and_motion": "Cu 100%"}, {"frequency_cm-1": 162, "symmetry": "B3g", "kinetic_energy_and_motion": "Cu 86%"}, {"frequency_cm-1": 178, "symmetry": "Ag", "kinetic_energy_and_motion": "Cu 92%"}, {"frequency_cm-1": 284, "symmetry": "B1g", "kinetic_energy_and_motion": "O 100%"}, {"frequency_cm-1": 333, "symmetry": "B2g", "kinetic_energy_and_motion": "O 100%"}, {"frequency_cm-1": 358, "symmetry": "Ag", "kinetic_energy_and_motion": "O 95%"}, {"frequency_cm-1": 406, "symmetry": "B3g", "kinetic_energy_and_motion": "O 89%"}, {"frequency_cm-1": 461, "symmetry": "B2g", "kinetic_energy_and_motion": "O 100%"}, {"frequency_cm-1": 511, "symmetry": "B2g", "kinetic_energy_and_motion": "O 100%; stretches Pt–O and Cu–O"}, {"frequency_cm-1": 525, "symmetry": "B1g", "kinetic_energy_and_motion": "O 100%; stretches Pt–O"}, {"frequency_cm-1": 531, "symmetry": "Ag", "kinetic_energy_and_motion": "O 100%"}, {"frequency_cm-1": 554, "symmetry": "Ag", "kinetic_energy_and_motion": "O 99%; stretches Pt–O and Cu–O"}, {"frequency_cm-1": 560, "symmetry": "B3g", "kinetic_energy_and_motion": "O 99%; stretches Pt–O"}, {"frequency_cm-1": 587, "symmetry": "B3g", "kinetic_energy_and_motion": "O 98%; stretches Pt–O and Cu–O"}, {"frequency_cm-1": 619, "symmetry": "Ag", "kinetic_energy_and_motion": "O 98%; stretches Cu–O and Pt–O"}], "optical_modes_by_where_symmetry_allows_them": {"Raman": "5Ag + 2B1g + 4B2g + 4B3g", "infrared": "8B1u + 6B2u + 6B3u", "neither Raman nor infrared": "4Au"}}, "ground_state": {"method": "r²SCAN", "program": "dft", "energy_above_hull_meV_per_atom": 72, "magnetic_order": "antiferromagnetic"}, "notes_on_the_results": {"notes": ["In r²SCAN the crystal has no gap, so any laser would be in resonance.", "Its harmonic spectrum, by frozen waves, has a mode of 19i cm⁻¹ at q = (1/2, 0, 1/2), so the crystal may distort at 0 K, and all of this is for the undistorted structure. r²SCAN can invent an imaginary mode in a magnetic metal: in our test it gave a stable ferromagnet (hcp Co) a large one, in two programs.", "The remaining notes are on the crystal's structure and ground state.", "Started from a learned potential's guess instead, DFT relaxes the crystal into another form, with space group Imma and 10.74 Å³ per atom, which is 14 meV per atom lower, and which the energy above the hull doesn't count."]}, "run_times": {"this_property": ["r²SCAN finite-difference Γ-point phonons with their ground state (28 atoms, 288 k-points, spin-polarised): 4.4 h on 16 vCPUs (Intel Xeon)."]}}